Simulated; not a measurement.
{"formula": "MgCu4Zn3", "space_group": "P4/mmm", "property": "relaxed structure and formation energy", "method": {"name": "r²SCAN", "program": "dft", "known_error": "On alloys and other crystals with few anions or none in our tests, it missed measured formation enthalpies by 0.05 eV per atom and volumes by 1.5% on average. Its competing phases and elements may have used any of our builds. Put on one zero, their energies agreed within 0.13 meV per atom in nine of ten, but about one magnetic run in fifty ended in another state."}, "notes": ["A learned potential took the relaxation's first steps, and DFT finished it. No distortion of lower symmetry was looked for, except any that an order of spins or orbitals brings, so the crystal may be unstable against one.", "The hull is built from a list of measured and predicted phases of these elements, in the same method. Most of those were relaxed by a learned potential and then loosely by DFT, which in a few left the potential's cell as it was.", "In our tests the cohesive energies of 22 transition metals missed by 0.4 eV per atom on average, and a compound carries its elements' errors in proportion.", "The states at the Fermi level are averaged over about 0.1 eV.", "A label such as Zn1 counts that element's sites, in the structure's order.", "The formation energy is relative to hcp Mg, fcc Cu and hcp Zn.", "Our list of phases has no other structure of this formula, so none was compared."], "values": {"formation_energy_eV_per_atom": -0.096, "energy_above_hull_meV_per_atom": 42, "cohesive_energy_eV_per_atom": 2.81, "band_gap_eV": 0.0, "states_at_fermi_level_per_eV_per_atom": 0.25, "unenhanced_sommerfeld_coefficient_mJ_per_K2_per_mol_of_atoms": 0.58, "density_g_per_cm3": 7.57, "volume_Å3_per_atom": 13.01, "magnetic_order": "none", "dimensions_of_bonding": 3, "is_polar": false, "nearest_neighbours_Å": {"Cu–Zn": 2.52, "Mg–Cu": 2.62}, "neighbours": {"Mg": "8 Cu at 2.62 Å and 4 Zn at 2.90 Å", "Cu": "6 Zn (4 at 2.52 and 2 at 2.62 Å), 2 Mg at 2.62 Å and 5 Cu (4 at 2.90 and 1 at 2.92 Å)", "Zn1": "8 Cu at 2.52 Å and 4 Zn at 2.90 Å", "Zn2": "8 Cu at 2.62 Å and 4 Mg at 2.90 Å", "Zn3": "8 Cu at 2.52 Å and 4 Zn at 2.90 Å"}, "lowest_mixture_of_other_formulas": [{"formula": "MgCuZn", "space_group": "Imma", "share_of_atoms": 0.375, "formation_energy_eV_per_atom": -0.208, "structure_is_from": "the Materials Project"}, {"formula": "Cu3Zn", "space_group": "Pm-3m", "share_of_atoms": 0.368, "formation_energy_eV_per_atom": -0.076, "structure_is_by_analogy": true}, {"formula": "Cu5Zn8", "space_group": "I-43m", "share_of_atoms": 0.257, "formation_energy_eV_per_atom": -0.126, "structure_is_from": "the Materials Project"}], "energy_above_that_mixture_meV_per_atom": 42}, "structure": {"cell": {"a": 4.105, "c": 6.174}, "sites": [["Mg", "1a", 0, 0, 0], ["Cu", "4i", 0, 0.5, 0.2638], ["Zn", "1b", 0, 0, 0.5], ["Zn", "1c", 0.5, 0.5, 0], ["Zn", "1d", 0.5, 0.5, 0.5]], "relaxed_in": "r²SCAN", "before_relaxation": {"source": "a calculated one from the Alexandria database", "space_group": "P4/mmm", "cell": {"a": 4.229, "c": 6.074}, "sites": [["Mg", "1a", 0, 0, 0], ["Cu", "4i", 0, 0.5, 0.2625], ["Zn", "1b", 0, 0, 0.5], ["Zn", "1c", 0.5, 0.5, 0], ["Zn", "1d", 0.5, 0.5, 0.5]]}}, "notes_on_the_results": {"notes": ["No lower state came from starting with parallel spins."]}, "run_times": {"relaxation_and_ground_state": ["The learned potential PET-MAD, first guess at the structure, which DFT may not use (8 atoms): 18 s on 4 vCPUs (AMD EPYC).", "r²SCAN single point, 5 runs (8 atoms): from 7 s (294 k-points, light settings) to 13 s (810 k-points) on 4 vCPUs (AMD EPYC), summing to 50 s.", "r²SCAN relaxation (8 atoms, 384 k-points, 8 steps): 15 s on 4 vCPUs (AMD EPYC).", "r²SCAN relaxation (8 atoms, 810 k-points, 11 steps): 17 s on 16 vCPUs (AMD EPYC).", "r²SCAN single point with band energies (8 atoms, 400 k-points, bands at 205 k-points): 15 s on 4 vCPUs (AMD EPYC).", "Together these used 11 vCPU-minutes."]}}